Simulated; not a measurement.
{"formula": "CaPd5In7", "space_group": "Imm2", "property": "relaxed structure and formation energy", "method": {"name": "r²SCAN", "program": "dft", "known_error": "On alloys and other crystals with few anions or none in our tests, it missed measured formation enthalpies by 0.05 eV per atom and volumes by 1.5% on average. Its competing phases and elements may have used any of our builds. Put on one zero, their energies agreed within 0.13 meV per atom in nine of ten, but about one magnetic run in fifty ended in another state."}, "notes": ["A learned potential took the relaxation's first steps, and DFT finished it. No distortion of lower symmetry was looked for, except any that an order of spins or orbitals brings, so the crystal may be unstable against one.", "The hull is built from a list of measured and predicted phases of these elements, in the same method. Most of those were relaxed by a learned potential and then loosely by DFT, which in a few left the potential's cell as it was.", "In our tests the cohesive energies of 22 transition metals missed by 0.4 eV per atom on average, and a compound carries its elements' errors in proportion.", "The states at the Fermi level are averaged over about 0.1 eV.", "A label such as Pd1 counts that element's sites, in the structure's order.", "The formation energy is relative to fcc Ca, fcc Pd (ferromagnetic in r²SCAN, unlike the real metal; the moments lower that metal by about 10 meV per Pd atom) and tetragonal In.", "Our list of phases has no other structure of this formula, so none was compared."], "values": {"formation_energy_eV_per_atom": -0.547, "energy_above_hull_meV_per_atom": 66, "cohesive_energy_eV_per_atom": 3.58, "band_gap_eV": 0.0, "states_at_fermi_level_per_eV_per_atom": 0.4, "unenhanced_sommerfeld_coefficient_mJ_per_K2_per_mol_of_atoms": 0.95, "density_g_per_cm3": 8.84, "volume_Å3_per_atom": 19.88, "magnetic_order": "none", "dimensions_of_bonding": 3, "is_polar": true, "nearest_neighbours_Å": {"Pd–In": 2.7, "In–In": 2.92, "Ca–In": 3.14}, "neighbours": {"Ca": "10 In at 3.14 to 3.56 Å and 6 Pd (4 at 3.51 and 2 at 3.65 Å)", "Pd1": "6 In (2 at 2.77, 2 at 2.80 and 2 at 3.00 Å), 4 Pd at 2.92 Å and 2 Ca at 3.65 Å [distorted icosahedron]", "Pd2": "7 In at 2.70 to 2.99 Å, 3 Pd (1 at 2.83, 1 at 2.90 and 1 at 2.92 Å) and 1 Ca at 3.51 Å", "In1": "4 Pd at 2.91 Å, 9 In (5 at 2.92 to 3.19 and 4 at 3.58 Å) and 1 Ca at 3.27 Å", "In2": "7 In (1 at 2.92, 2 at 3.44 and 4 at 3.57 Å), 6 Pd (4 at 2.99 and 2 at 3.00 Å) and 1 Ca at 3.14 Å", "In3": "4 Pd at 2.70 Å, 6 In (2 at 2.99, 2 at 3.05 and 2 at 3.09 Å) and 2 Ca at 3.56 Å [distorted icosahedron]", "In4": "5 Pd (2 at 2.74, 1 at 2.77 and 2 at 2.86 Å), 5 In at 2.99 to 3.44 Å and 2 Ca at 3.43 Å", "In5": "5 Pd (2 at 2.78, 1 at 2.80 and 2 at 2.98 Å), 8 In at 3.05 to 3.58 Å and 1 Ca at 3.28 Å"}, "lowest_mixture_of_other_formulas": [{"formula": "Pd2In3", "space_group": "P-3m1", "share_of_atoms": 0.641, "formation_energy_eV_per_atom": -0.556, "structure_is_from": "the Materials Project"}, {"formula": "CaPdIn2", "space_group": "Cmcm", "share_of_atoms": 0.205, "formation_energy_eV_per_atom": -0.715, "structure_is_from": "the Materials Project"}, {"formula": "CaPd3In2", "space_group": "P6mm", "share_of_atoms": 0.154, "formation_energy_eV_per_atom": -0.715, "structure_is_from": "our own calculations"}], "energy_above_that_mixture_meV_per_atom": 66}, "structure": {"cell": {"a": 5.738, "b": 9.657, "c": 9.329}, "sites": [["Ca", "2a", 0, 0, 0], ["Pd", "2b", 0, 0.5, 0.2574], ["Pd", "8e", 0.2471, 0.2623, 0.7386], ["In", "2a", 0, 0, 0.3502], ["In", "2a", 0, 0, 0.6637], ["In", "2b", 0, 0.5, 0.7266], ["In", "4d", 0, 0.3069, 0.4766], ["In", "4d", 0, 0.3391, 0.0078]], "relaxed_in": "r²SCAN", "before_relaxation": {"source": "a calculated one from the Alexandria database", "space_group": "Imm2", "cell": {"a": 5.775, "b": 9.766, "c": 9.408}, "sites": [["Ca", "2a", 0, 0, 0], ["Pd", "2b", 0, 0.5, 0.2538], ["Pd", "8e", 0.2476, 0.2626, 0.7349], ["In", "2a", 0, 0, 0.3492], ["In", "2a", 0, 0, 0.6635], ["In", "2b", 0, 0.5, 0.7233], ["In", "4d", 0, 0.3077, 0.4733], ["In", "4d", 0, 0.3383, 0.0032]]}}, "notes_on_the_results": {"notes": ["No lower state came from starting with parallel spins."]}, "run_times": {"relaxation_and_ground_state": ["The learned potential PET-MAD, first guess at the structure, which DFT may not use (13 atoms): 14 s on 4 vCPUs (Intel Xeon).", "r²SCAN single point, 4 runs (13 atoms): from 37 s (144 k-points, light settings) to 69 s (144 k-points, spin-polarised, light settings) on 4 vCPUs (Intel Xeon), summing to 3.4 min.", "r²SCAN single point (13 atoms, 360 k-points): 20 s on 16 vCPUs (Intel Xeon).", "r²SCAN relaxation (13 atoms, 160 k-points, 5 steps): 9 s on 16 vCPUs (AMD EPYC).", "r²SCAN single point with band energies (13 atoms, 180 k-points, bands at 145 k-points): 35 s on 16 vCPUs (Intel Xeon).", "Together these used 32 vCPU-minutes."]}}